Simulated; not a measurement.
{"formula": "ZrFeCoGe2", "space_group": "I-4m2", "property": "plasma frequency and Fermi velocity", "method": {"name": "r²SCAN", "program": "The DFT code and BoltzTraP2 26.3.1", "known_error": "In our tests on 28 metals, its plasma frequencies missed the measured ones by 13% in the median and were mostly too high, most of all in the magnets Fe and FeSn, at 1.7 and 2.6 times the measured."}, "notes": ["BoltzTraP2 interpolated the bands from 315 irreducible k-points. The sums over the Fermi surface are at 300 K, without spin–orbit coupling. The plasma frequency is Drude's, unscreened. All electrons are taken to have one mean free path λ, which isn't calculated. Correlations that make electrons heavier are left out.", "These are the figures of the magnetic order that is given, and can change much with that order.", "The remaining notes are on the crystal's structure and ground state.", "r²SCAN puts the magnetic metals Cr, Fe and Co too low in energy beside many of their compounds, so one that has been made can seem unstable, most of all where that element is among its competing phases.", "r²SCAN can give a metal moments that are too large, or that the real one lacks, and can choose the wrong order."], "structure": {"cell": {"a": 3.764, "c": 10.661}, "sites": [["Zr", "2a", 0, 0, 0], ["Fe", "2c", 0, 0.5, 0.25], ["Co", "2d", 0, 0.5, 0.75], ["Ge", "4e", 0, 0, 0.3873]], "relaxed_in": "r²SCAN", "starting_structure": "a calculated one from the Alexandria database"}, "values": {"plasma_frequency_eV": 2.83, "rms_fermi_velocity_1e5_m_per_s": 3.33, "resistivity_times_mean_free_path_1e-16_ohm_m2": 21.9, "lowest_plasma_frequency_eV": 2.71, "highest_plasma_frequency_eV": 3.05, "resistivity_times_mean_free_path_along_best_axis_1e-16_ohm_m2": 21.6, "resistivity_times_mean_free_path_along_worst_axis_1e-16_ohm_m2": 22.5}, "ground_state": {"method": "r²SCAN", "program": "dft", "energy_above_hull_meV_per_atom": 124, "magnetic_order": "antiferromagnetic"}, "notes_on_the_results": {"notes": ["The plasma frequency is 2.71 eV in the ab plane and 3.05 along c, with a root mean square of 2.83. On their own k-mesh, these sums have 0.42 states per eV and atom at the Fermi level.", "The resistivity times λ is 21.6 × 10⁻¹⁶ Ω m² in the ab plane and 22.5 along c, with a harmonic mean of 21.9."]}, "run_times": {"this_property": ["r²SCAN single point with band energies, 5 runs (10 atoms, 588 k-points, spin-polarised): from 23 s (bands at 56 k-points) to 52 s (bands at 320 k-points) on 16 vCPUs (AMD EPYC), summing to 2.9 min.", "BoltzTraP2, band interpolation and Boltzmann transport, 3 runs (10 atoms): from 3 s (12 bands, 140 irreducible k-points) to 4 s (12 bands, 315 irreducible k-points) on 4 vCPUs (AMD EPYC), summing to 11 s.", "Together these used 48 vCPU-minutes."]}}